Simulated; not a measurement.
{"formula": "La2NiPt4Sn3", "space_group": "P-4m2", "property": "Bader charges", "method": {"name": "r²SCAN, with Bader's analysis of the density", "program": "our DFT code", "known_error": "In our tests on over 100 crystals, our DFT code's and VASP's mean charges of an element differed by 0.01 e in the median, and by about 0.3 e at most, in perchlorates, where our DFT code's match a calculation with all the electrons."}, "notes": ["Sites are numbered by element in the order of the structure's list, and are given only where an element's atoms differ by 0.05 e or more.", "A Bader charge is not an oxidation state: in a salt it's usually smaller, and in an alloy it also counts how the atoms share the space.", "Our own script averages the atoms' charges, and gives any maximum of the density on a bond between two like atoms of a non-metal or metalloid to those atoms.", "Electrons between the atoms, as in an electride, count as an atom's unless the density has a maximum there.", "The values leave out spin–orbit coupling."], "caution": "The crystal's structure or ground state is in some doubt; see the notes after the results.", "structure": {"cell": {"a": 4.475, "c": 10.782}, "sites": [["La", "2g", 0, 0.5, 0.2358], ["Ni", "1a", 0, 0, 0], ["Pt", "1c", 0.5, 0.5, 0.5], ["Pt", "1d", 0, 0, 0.5], ["Pt", "2g", 0, 0.5, 0.8733], ["Sn", "1b", 0.5, 0.5, 0], ["Sn", "2g", 0, 0.5, 0.6322]], "relaxed_in": "r²SCAN", "starting_structure": "a calculated one from the Alexandria database"}, "values": {"mean_charges_e": {"La": 1.66, "Ni": 0.03, "Pt": -1.23, "Sn": 0.52}, "charges_of_unlike_sites_e": {"Pt1": -1.03, "Pt2": -1.04, "Pt3": -1.42, "Sn1": 0.45, "Sn2": 0.55}, "mean_basin_volumes_Å3": {"La": 22.3, "Ni": 14.6, "Pt": 24.9, "Sn": 19.1}}, "ground_state": {"method": "r²SCAN", "program": "our DFT code", "energy_above_hull_meV_per_atom": 92, "magnetic_order": "ferromagnetic", "kind_of_order_is_decided_in_this_method": false}, "notes_on_the_results": {"notes": ["The remaining notes are on the crystal's structure and ground state.", "The magnetic order is undecided, since the lowest states are too close to rank with confidence. DFT often gives a metal weak moments that the real one lacks, so this one's may not be real."]}, "run_times": {"this_property": ["Our DFT code, r²SCAN single point with Bader charges (10 atoms, 512 k-points, spin-polarised): 77 s on 16 vCPUs (AMD EPYC)."]}}